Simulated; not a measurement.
{"formula": "LiBO2", "space_group": "I-42d", "property": "Raman spectrum", "method": {"name": "harmonic modes at Γ, from force constants, Born charges and Raman tensors by perturbation theory in r²SCAN, with Placzek's formula for a powder's areas at 532 nm and 300 K, off resonance", "program": "The DFT code, with our own scripts for the modes, their symmetries and their areas", "known_error": "In our tests on 40 insulators, half of 110 measured Raman lines were met within 1.4%, and nine in ten within 7%; the line of largest area was the one that is measured strongest in 8 of 10 crystals (whose spectra we took from memory), and no efficiency was set against a measured one."}, "notes": ["Strongest means of largest area. Widths aren't calculated, and a narrow line may stand taller.", "Only a few kinds of bond are examined in naming a mode's motion, so it may also stretch others.", "Stability away from Γ wasn't calculated.", "The remaining notes are on the crystal's structure and ground state.", "The measured crystal that matches it was made under high pressure, and may be only metastable at normal pressure.", "The gap in r²SCAN is typically 20 to 30% too narrow, by our tests."], "structure": {"cell": {"a": 4.177, "c": 6.535}, "sites": [["Li", "4a", 0, 0, 0], ["B", "4b", 0, 0, 0.5], ["O", "8d", 0.3412, 0.25, 0.125]], "relaxed_in": "r²SCAN", "starting_structure": "a measured one from the Crystallography Open Database"}, "values": {"lines_allowed_by_symmetry": 13, "strongest_line_cm-1": 585, "strongest_line_percent_of_area": 67, "strongest_line_efficiency_1e-9_per_cm_per_sr": 15, "total_efficiency_1e-9_per_cm_per_sr": 23, "lines": [{"frequency_cm-1": 307, "symmetry": "B2", "area_percent_of_strongest": 7, "kinetic_energy_and_motion": "Li 86%"}, {"frequency_cm-1": 354, "symmetry": "E", "area_percent_of_strongest": 16, "kinetic_energy_and_motion": "O 94%"}, {"frequency_cm-1": 396, "symmetry": "B1", "area_percent_of_strongest": "<1", "kinetic_energy_and_motion": "Li 98%"}, {"frequency_cm-1": 487, "symmetry": "E", "area_percent_of_strongest": 7, "kinetic_energy_and_motion": "Li 85%"}, {"frequency_cm-1": 515, "symmetry": "E", "area_percent_of_strongest": "<1", "kinetic_energy_and_motion": "Li 95%"}, {"frequency_cm-1": 585, "symmetry": "A1", "area_percent_of_strongest": 100, "kinetic_energy_and_motion": "O 100%"}, {"frequency_cm-1": 687, "symmetry": "B2", "area_percent_of_strongest": 2, "kinetic_energy_and_motion": "O 71%, B 29%"}, {"frequency_cm-1": 701, "symmetry": "B1", "area_percent_of_strongest": "<1", "kinetic_energy_and_motion": "O 98%"}, {"frequency_cm-1": 765, "symmetry": "E", "area_percent_of_strongest": 2, "kinetic_energy_and_motion": "O 66%, B 33%"}, {"frequency_cm-1": 839, "symmetry": "B2", "area_percent_of_strongest": 4, "kinetic_energy_and_motion": "O 52%, B 47%; stretches B–O"}, {"frequency_cm-1": 855, "symmetry": "E", "area_percent_of_strongest": 2, "kinetic_energy_and_motion": "B 54%, O 46%; stretches B–O"}, {"frequency_cm-1": 959, "symmetry": "B1", "area_percent_of_strongest": "<1", "kinetic_energy_and_motion": "B 99%; stretches B–O"}, {"frequency_cm-1": 969, "symmetry": "E", "area_percent_of_strongest": 9, "kinetic_energy_and_motion": "B 87%; stretches B–O"}], "optical_modes_by_where_symmetry_allows_them": {"Raman": "A1 + 3B1", "Raman and infrared": "3B2 + 6E", "neither Raman nor infrared": "2A2"}, "mean_electronic_permittivity": 2.81}, "ground_state": {"method": "r²SCAN", "program": "dft", "energy_above_hull_meV_per_atom": 0, "magnetic_order": "none"}, "notes_on_the_results": {"notes": ["In the vibration at 585 cm⁻¹, with the largest move of an atom taken as 0.1 Å, the first-order changes of length include +0.04 Å for B–O (1.48 Å long) and −0.07 Å for Li–O (1.95 Å long).", "Polar modes are given at their transverse frequencies, with only the Raman area that is scattered within about 15 cm⁻¹ of those. Their longitudinal and oblique waves scatter at other frequencies, up to 1211 cm⁻¹, and are left out of the lines, the total and the shares."]}, "run_times": {"this_property": ["r²SCAN DFPT Γ-point phonons, permittivity and Born charges with their ground state (8 atoms, 144 k-points, further k-points of its own for the field's response): 16 s on 4 vCPUs (AMD EPYC).", "r²SCAN DFPT Raman tensors and χ⁽²⁾ with their ground state (8 atoms, 4×4×4 k-mesh, 5×5×5 k-mesh for the density and further k-points of its own for the field's response): 9 s on 16 vCPUs (AMD EPYC).", "Together these used 3.5 vCPU-minutes."]}}